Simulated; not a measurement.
{"formula": "CaPdAl", "space_group": "P-62m", "property": "relaxed structure and formation energy", "method": {"name": "r²SCAN", "program": "dft", "known_error": "On alloys and other crystals with few anions or none in our tests, it missed measured formation enthalpies by 0.05 eV per atom and volumes by 1.5% on average. Its competing phases and elements may have used any of our builds. Put on one zero, their energies agreed within 0.13 meV per atom in nine of ten, but about one magnetic run in fifty ended in another state."}, "notes": ["A learned potential took the relaxation's first steps, and DFT finished it. No distortion of lower symmetry was looked for, except any that an order of spins or orbitals brings, so the crystal may be unstable against one.", "The hull is built from a list of measured and predicted phases of these elements, in the same method. Most of those were relaxed by a learned potential and then loosely by DFT, which in a few left the potential's cell as it was.", "In our tests the cohesive energies of 22 transition metals missed by 0.4 eV per atom on average, and a compound carries its elements' errors in proportion.", "The states at the Fermi level are averaged over about 0.1 eV.", "A label such as Pd1 counts that element's sites, in the structure's order.", "The formation energy is relative to fcc Ca, fcc Pd (ferromagnetic in r²SCAN, unlike the real metal; the moments lower that metal by about 10 meV per Pd atom) and fcc Al."], "values": {"formation_energy_eV_per_atom": -0.704, "energy_above_hull_meV_per_atom": 52, "cohesive_energy_eV_per_atom": 3.96, "band_gap_eV": 0.0, "states_at_fermi_level_per_eV_per_atom": 0.48, "unenhanced_sommerfeld_coefficient_mJ_per_K2_per_mol_of_atoms": 1.12, "density_g_per_cm3": 4.77, "volume_Å3_per_atom": 20.12, "magnetic_order": "none", "dimensions_of_bonding": 3, "is_polar": false, "nearest_neighbours_Å": {"Pd–Al": 2.71, "Ca–Pd": 2.9}, "neighbours": {"Ca": "5 Pd (1 at 2.90 and 4 at 3.01 Å), 6 Al (2 at 3.25 and 4 at 3.32 Å) and 4 Ca at 3.61 Å", "Pd1": "6 Al at 2.71 Å and 3 Ca at 2.90 Å", "Pd2": "3 Al at 2.73 Å and 6 Ca at 3.01 Å", "Al": "4 Pd (2 at 2.71 and 2 at 2.73 Å), 2 Al at 2.80 Å and 6 Ca (2 at 3.25 and 4 at 3.32 Å)"}, "lowest_mixture_of_other_formulas": [{"formula": "Ca2Pd2Al3", "space_group": "C2/m", "share_of_atoms": 0.583, "formation_energy_eV_per_atom": -0.724, "structure_is_from": "Alexandria"}, {"formula": "Ca2Pd2Al", "space_group": "C2/c", "share_of_atoms": 0.417, "formation_energy_eV_per_atom": -0.787, "structure_is_from": "the Materials Project"}], "energy_above_that_mixture_meV_per_atom": 47}, "structure": {"cell": {"a": 6.94, "c": 4.341}, "sites": [["Ca", "3f", 0.418, 0, 0], ["Pd", "1a", 0, 0, 0], ["Pd", "2d", "1/3", "2/3", 0.5], ["Al", "3g", 0.7672, 0, 0.5]], "relaxed_in": "r²SCAN", "before_relaxation": {"source": "a calculated one from the Open Quantum Materials Database", "space_group": "P-62m", "cell": {"a": 7.099, "c": 4.184}, "sites": [["Ca", "3f", 0.4159, 0, 0], ["Pd", "1a", 0, 0, 0], ["Pd", "2d", "1/3", "2/3", 0.5], ["Al", "3g", 0.7618, 0, 0.5]]}}, "notes_on_the_results": {"notes": ["The crystal lies 52 meV per atom above another structure of this formula, one from the Materials Project in space group Pbcm. That structure has a formation energy of −0.756 eV per atom and 20.9 Å³ per atom, and is listed with 12 atoms in its primitive cell. On its own mesh of k-points, that structure's gap is zero in r²SCAN. The Materials Project or the COD lists a sample in that space group.", "No lower state came from starting with parallel or opposed spins."]}, "run_times": {"relaxation_and_ground_state": ["The learned potential PET-MAD, first guess at the structure, which DFT may not use (9 atoms): 11 s on 4 vCPUs (AMD EPYC).", "r²SCAN single point, 9 runs (9 atoms): from 13 s (200 k-points, light settings) to 30 s (200 k-points, spin-polarised, light settings) on 4 vCPUs (Intel Xeon), summing to 3.4 min.", "r²SCAN single point, 3 runs (18 atoms, spin-polarised, light settings): from 13 s (100 k-points) to 21 s (144 k-points) on 16 vCPUs (Intel Xeon), summing to 51 s.", "r²SCAN relaxation (9 atoms, 243 k-points, 5 steps): 23 s on 4 vCPUs (Intel Xeon).", "r²SCAN relaxation (9 atoms, 588 k-points, 4 steps): 11 s on 16 vCPUs (Intel Xeon).", "r²SCAN single point with band energies (9 atoms, 324 k-points, bands at 130 k-points): 16 s on 16 vCPUs (Intel Xeon).", "Together these used 37 vCPU-minutes."]}}